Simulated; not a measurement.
{"formula": "C18H15AgN4O4", "space_group": "P-1", "property": "effective masses", "method": {"name": "r²SCAN+rVV10 without spin–orbit coupling or phonons, as the bare bands' conductivity masses, averaged over each edge's carriers at 300 K", "program": "The DFT code and BoltzTraP2 26.3.1"}, "notes": ["A carrier's mass is the harmonic mean over directions.", "The distance to the next band is the least at one k-point, among the states within 0.1 eV of the edge.", "A density-of-states mass gives the effective density of states at 300 K, and can lie under the conductivity mass where a band isn't parabolic.", "Values are capped at 50 mₑ. A heavier mass is only rough, and the interpolation's noise can make it far too light.", "Coordinates of k are in the reciprocal axes of the conventional cell.", "The remaining notes are on the crystal's structure and ground state.", "r²SCAN+rVV10 puts Cu's and Ag's filled d levels too high, so such a compound's gap is typically 0.6 to 1.1 eV too narrow, and can close."], "caution": "Some of these results are doubtful; see the notes after them.", "values": {"electron_mass_mₑ": 11, "electron_masses_by_direction_mₑ": {"at 4° from b": 5.0, "at 17° from [10−1]": 16, "at 20° from [101]": "over 50"}, "electron_density_of_states_mass_mₑ": 11, "effective_density_of_conduction_states_at_300_K_per_cm3": 9.4e+20, "conduction_bottom_at": "near k = (0.32, 0.03, −0.23)", "distance_to_the_next_conduction_band_eV": 0.11, "hole_mass_mₑ": 11, "hole_masses_by_direction_mₑ": {"at 4° from [110]": 5.1, "at 18° from [1−11]": 17, "at 15° from [10−1]": "over 50"}, "hole_density_of_states_mass_mₑ": 7.6, "effective_density_of_valence_states_at_300_K_per_cm3": 5.3e+20, "valence_top_at": "zone-boundary point k = (0.5, −0.5, 0)", "distance_to_the_next_valence_band_eV": 0.47}, "structure": {"cell": {"a": 6.231, "b": 7.929, "c": 8.478, "alpha": 75.49, "beta": 82.1, "gamma": 90.38}, "sites": [["Ag", "1a", 0, 0, 0], ["C", "2i", 0.1584, 0.2018, 0.272], ["C", "2i", 0.2019, 0.2992, 0.1093], ["C", "2i", 0.2282, 0.4146, 0.6608], ["C", "2i", 0.3114, 0.7256, 0.1601], ["C", "2i", 0.3057, 0.0826, 0.3422], ["C", "2i", 0.3992, 0.2745, 0.0209], ["C", "2i", 0.4068, 0.4802, 0.7401], ["C", "2i", 0.4514, 0.843, 0.9084], ["C", "2i", 0.4975, 0.9418, 0.7461], ["O", "2i", 0.156, 0.5406, 0.5551], ["O", "2i", 0.1654, 0.261, 0.6978], ["N", "2i", 0.2712, 0.8386, 0.0252], ["N", "2i", 0.4938, 0.3469, 0.8609], ["H", "1g", 0, 0.5, 0.5], ["H", "2i", 0.0082, 0.219, 0.3462], ["H", "2i", 0.0863, 0.3886, 0.0542], ["H", "2i", 0.2048, 0.6939, 0.2759], ["H", "2i", 0.2626, 0.007, 0.4683], ["H", "2i", 0.342, 0.582, 0.7972], ["H", "2i", 0.3849, 0.0368, 0.695], ["H", "2i", 0.4607, 0.4576, 0.3552]], "relaxed_in": "r²SCAN+rVV10", "starting_structure": "a measured one from the Crystallography Open Database"}, "ground_state": {"method": "r²SCAN+rVV10", "program": "dft", "energy_above_hull_meV_per_atom": 202, "magnetic_order": "none"}, "notes_on_the_results": {"notes": ["Electrons, whose edge lies at a point near k = (0.32, 0.03, −0.23): 4.96 mₑ at 4° from b, 16.3 at 17° from [10−1] and 120 at 20° from [101], with a harmonic mean of 11.1. Their density-of-states mass, with all bands and valleys, is 11.2 mₑ. At the edge's own wavevector, the next band lies 0.54 eV higher. Among the states within 0.1 eV of the edge, that vertical distance falls to about 0.11 eV.", "Holes, whose edge lies at the zone-boundary point k = (0.5, −0.5, 0): 5.11 mₑ at 4° from [110], 16.7 at 18° from [1−11] and 73 at 15° from [10−1], with a harmonic mean of 11.1. Their density-of-states mass, with all bands and valleys, is 7.61 mₑ. At the edge's own wavevector, the next band lies 0.64 eV lower. Among the states within 0.1 eV of the edge, that vertical distance falls to about 0.47 eV.", "The remaining notes are on the crystal's structure and ground state.", "Its volume ends 6% smaller than in the measured structure from which it began. The calculation leaves out thermal and zero-point expansion."], "on_the_method": {"known_error": "We have no test on bands as narrow as its electrons' and holes', whose masses depend strongly on the functional, and whose real carriers often hop as small polarons."}}, "run_times": {"this_property": ["r²SCAN+rVV10 single point with band energies, 6 runs (42 atoms, 24 k-points): from 7 s (bands at 1 k-point) to 41 s (bands at 320 k-points) on 16 vCPUs (AMD EPYC), summing to 2.1 min.", "BoltzTraP2, band interpolation and Boltzmann transport (42 atoms, 3 bands, 362 irreducible k-points): 4 s on 4 vCPUs (AMD EPYC).", "Together these used 34 vCPU-minutes."]}}